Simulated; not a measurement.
{"formula": "Mg2HgS3", "space_group": "Fdd2", "property": "point defect", "of": {"defect": "N on S's site", "site": ["S", "16b", 0, 0.2455, 0.3684]}, "method": {"name": "r²SCAN supercell at one k-point, searched from several starting structures in PBEsol, corrected for its size, and set against HSE06's band edges", "program": "VASP 6.6.1, with our DFT code for the band edges and the permittivity, and pydefect 0.10.1 for the correction", "known_error": "Twenty-four acceptors' levels were 0.26 eV from measured ones on average, and mostly too deep; formation energies were 0.5 eV off for Schottky and Frenkel pairs, nearly all in halides, and a like calculation of neutral oxygen vacancies was 0.8 eV off."}, "notes": ["N₂ is taken as no richer than at 1000 K and 1 bar, and all else is at 0 K.", "The remaining notes are on the crystal's structure and ground state.", "The gap in r²SCAN is typically 20 to 30% too narrow, by our tests."], "caution": "Some of these results are doubtful; see the notes after them.", "values": {"host_band_gap_eV": 2.75, "stable_charges": [3, 2, 1, -1], "further_charges_may_be_stable": true, "transition_levels": [{"charges": "+3/+2", "above_valence_band_eV": 0.24, "below_conduction_band_eV": 2.5}, {"charges": "+2/+1", "above_valence_band_eV": 0.69, "below_conduction_band_eV": 2.06}, {"charges": "+1/-1", "above_valence_band_eV": 0.79, "below_conduction_band_eV": 1.96}], "formation_energy_with_fermi_level_at_valence_band_top_eV": {"+3": 2.5, "+2": 2.74, "+1": 3.42, "-1": 5.0}, "formation_energy_with_fermi_level_in_mid_gap_eV": 3.63, "growth_for_these_energies": {"favours_the_defect": "most", "chemical_potentials_from_elements_at_0_K_eV": {"N": -1.03, "S": -0.48}, "in_equilibrium_with": ["the phases into which the crystal would decompose, in its place", "elemental Hg", "N₂ gas at 1000 K and 1 bar", "solid HgS from the Materials Project"]}, "unpaired_electrons": {"+3": 2, "+2": 1, "+1": 0, "-1": 0}}, "structure": {"cell": {"a": 8.116, "b": 24.353, "c": 11.504}, "sites": [["Mg", "8a", 0, 0, 0], ["Mg", "8a", 0, 0, 0.4986], ["Mg", "16b", 0.0015, 0.1657, 0.4978], ["Hg", "16b", 0.0004, 0.3312, 0.4989], ["S", "16b", 0, 0.2455, 0.3684], ["S", "16b", 0.0102, 0.0811, 0.875], ["S", "16b", 0.0092, 0.4173, 0.8775]], "relaxed_in": "r²SCAN", "starting_structure": "a calculated one from the Alexandria database"}, "ground_state": {"method": "r²SCAN", "program": "our DFT code", "energy_above_hull_meV_per_atom": 34, "magnetic_order": "none"}, "notes_on_the_results": {"notes": ["Charges from +3 to −1 were calculated, in a supercell of 72 atoms whose images lie 11.5 Å apart. There, at one mean-value k-point, away from Γ, VASP relaxed 20 defect structures with PBEsol, and then, with r²SCAN, the best at each charge that the defect held. A relaxation stops, often at its first step in the second functional, once it is predicted to gain under 4 meV more in the first or 8 meV in the second, and that gain is counted. One that runs out of steps may have up to 50 meV left. The size correction (after Kumagai and Oba) uses a static permittivity of 9.1 to 9.9 by axis. Of three sites it is on the one that is lowest at a charge of −1, by 0.01 and 0.13 eV in PBEsol. Its other charges were started only there, and on another site its levels may differ.", "Aligned by the mean electrostatic potential, HSE06's valence-band top lies 0.40 eV below r²SCAN's, and its conduction-band bottom 0.15 eV above r²SCAN's, whose gap is 2.20 eV with the supercell's settings. These values leave out spin–orbit coupling, which hardly changes the ground state's gap. Unless it is said below, a deep level stays put while those edges move, so its depth changes by that edge's shift.", "The level (+1/−1) takes more than one electron at once, but there the charge 0 lies 0.01 eV higher with its hole self-trapped (and its self-interaction taken out), so near that a negative U isn't shown.", "At a charge of −1, it has 3 Mg at 2.03 Å and 1 Hg at 2.18 Å, where S had 3 Mg at 2.45 Å and 1 Hg at 2.57 Å. At a charge of +1, it has 1 S at 1.77 Å and 3 Mg at 2.10 Å, where S had 3 Mg at 2.45 Å and 1 Hg at 2.57 Å (of which 1 Hg is now 4.26 Å away), and lies 1.0 Å off the site, and one S atom has moved 1.4 Å towards the defect's site. At a charge of +2, with one unpaired electron and 83% of the atoms' spin on one S and one N, it has 1 S at 1.68 Å and 3 Mg at 2.15 to 2.20 Å, where S had 3 Mg at 2.45 Å and 1 Hg at 2.57 Å (of which 1 Hg is now 4.18 Å away), and lies 1.0 Å off the site, and one S atom has moved 1.5 Å towards the defect's site. At a charge of +3, with two unpaired electrons and 88% of the atoms' spin on one S and one N, it has 1 S at 1.58 Å and 3 Mg at 2.24 to 2.33 Å, where S had 3 Mg at 2.45 Å and 1 Hg at 2.57 Å (of which 1 Hg is now 4.03 Å away), and lies 0.8 Å off the site, and one S atom has moved 1.8 Å towards the defect's site.", "These energies put the crystal 34 meV per atom above its competing phases of other formulas, so it is taken as level with them, which narrows the chemical potentials' range or fixes them.", "The following capture's numbers are only for information, and aren't settled, since one of its two states is never stable. At a charge of 0 the defect can capture an electron from the conduction-band bottom, which frees 1.97 eV. The atoms then move, by 3.3 amu^½ Å in mass-weighted distance, and give 0.45 eV to phonons, so the emission peaks at 1.52 eV. Of that relaxation, 0.15 eV is the correction for the cell's size, mostly for the ions' polarisation beyond it. The motion and its forces are only those within the cell. By the forces that set off that motion, the phonons' mean energy is 43 meV, and so the Huang–Rhys factor is 11. That makes the band 0.33 eV wide at half its height in the cold, and 0.40 eV at 300 K. The two states' parabolas cross 1.3 eV up, which is the classical barrier to capture without light. Any error in HSE06's gap passes into these energies. This capture is at the level (0/−1), 0.78 eV above the valence-band top and 1.97 eV below the conduction-band bottom. That isn't among the levels above, since the state at a charge of 0 misses being stable by 0.01 eV where it comes nearest. In that state the hole traps itself. 53% of its orbital is on one N, with 11% on one Hg and 8% on one S nearby. The N's 3 bonds to Mg, of 2.03 Å, lengthen by between 0.07 and 0.14 Å, and its bond to Hg, of 2.18 Å, shortens by 0.01 Å.", "That near the valence-band top, and at so high a charge, (+3/+2) may not lie in the gap at all, given the error of the correction for the cell's size.", "With the Fermi level at the valence-band top, the formation energy is 4.23 eV at a charge of 0. By these runs that charge is never stable.", "The level (+3/+2) lies inside r²SCAN's own valence band, and would leave the gap if it moved with that edge to HSE06's. Each charge's spin was chosen at a k-point that splits degenerate levels, and in PBEsol unless another came close there, so a higher one may be the true one. Only the nearest neighbours are listed, so longer bonds may be left out. HSE06 often makes so wide a gap too narrow, by a few tenths of an eV or, in the widest, by over 2 eV, so levels may lie further from one edge or both than is given, and one just inside the true gap may be missed. The edges' error also passes into the formation energies of charged states, and of those with a shallow or localised carrier."]}, "run_times": {"this_property": ["Our DFT code, r²SCAN single point (24 atoms, 25 k-points): 18 s on 4 vCPUs (AMD EPYC).", "Our DFT code, HSE06 single point (24 atoms, 25 k-points): 1.7 min on 32 vCPUs (AMD EPYC).", "Our DFT code, r²SCAN single point with band energies (24 atoms, 32 k-points, bands at 4 k-points): 32 s on 4 vCPUs (AMD EPYC).", "Our DFT code, r²SCAN DFPT Γ-point phonons, permittivity and Born charges with their ground state (24 atoms, 32 k-points, further k-points of its own for the field's response): 3.4 min on 16 vCPUs (AMD EPYC).", "pydefect, finite-size charge corrections, 28 runs: 2 to 5 s each on 4 vCPUs (AMD EPYC), summing to 91 s.", "Its runs, timed or not, include those on the perfect crystal, and any on an element, but not those behind its hull of competing phases."]}}